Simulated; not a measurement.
{"material": "amorphous Y₀.₈Pr₀.₂O₁.₅ on Si", "family": "amorphous insulators on silicon, germanium and other cubic channels", "design": {"channel": "Si", "host": "Y", "guest": "Pr", "share": 0.2, "nitrogen": 0}, "what": "one periodic stack of amorphous Y₀.₈Pr₀.₂O₁.₅ and Si(001), with two interfaces", "formula": "Pr9Y35O82Si88", "method": "A stack is periodic, with two abrupt interfaces on Si(001), and has no native oxide, interlayer, hydrogen or fixed charge. The insulator has just enough extra anions to take the electrons of the faces' cut bonds. The insulator was melted and quenched between the faces by the learned potential PET-MAD, with every mass set to 25 u, under restraints that keep the channel whole, its back bonds free of anions, the anions apart and the film unpolarised. Then r²SCAN relaxed it for up to about eight steps at one k-point, with the channel's inner planes held, and lined up the two sides by the potentials at their atoms. The insulator's edges are medians over 6 cells of the glass alone, which PET-MAD quenched and r²SCAN relaxed. They are from PBE0 with 1/ε∞ of exact exchange, in one snapshot of PET-MAD's zero-point and 300 K vibrations. The channel's edges are HSE06's at r²SCAN's lattice, with the valence edge raised as spin–orbit coupling raises r²SCAN's. The code is our DFT code, but for the channel's lattice and spin–orbit shift and the glass's ε∞, which are VASP's.", "check_against_measurements": {"summary": "This method failed its check, against internal photoemission from one group on 12 channels and photoemission from seven groups on silicon. Between channels, a change in the insulator's conduction edge over the channel's valence edge was 0.68 eV off (root mean square), where 0.5 was allowed and predicting no change gives 0.70. A change of insulator was 0.69 eV off for electrons, against 0.64, and 0.87 for holes, against 0.92. Without silica, both were about twice as far off as predicting no change. Against internal photoemission, the conduction edges of insulators other than silica lay 0.5 eV too low on silicon, on average, and 0.5 eV too high on germanium. Barriers for holes were 0.7 eV too high on average, and Al₂O₃'s and HfO₂'s on silicon 0.9 to 2.3 eV too high. Nine of the alloy channels weren't compared, SiGe among them. The channel's gap, which the barrier for electrons subtracts, is unchecked, as are the density, the permittivity and the bonds.", "properties": {}}, "known_limit": "Where our DFT code holds a lanthanide's 4f shell in the core, it uses pslibrary's PAW files with an added f projector. That projector was set by agreement with VASP, so a repeat in VASP isn't wholly independent.", "caveats": ["The potential feels no long-range field, and it sets where the ions near the interface end up, and so the interface's dipole. Melting eight pairs again in r²SCAN moved their mean barriers by up to 0.7 eV, and the standard errors leave that out.", "A stack has a gap if r²SCAN gives it over 0.3 eV at its one k-point. The others are averaged in, and the mean is unsound if they are the majority.", "The learned potential treated Pr as La. DFT has Pr with its 4f shell in the core, so the edges leave out any 4f levels.", "By our own rule, a cell is partly crystallised if its cations' strongest Bragg peak is over half a perfect crystal's. Glassy ones have 0.15 to 0.4 of it, and some lie between.", "The hybrid's gaps of these glasses can miss those of real films by about 2 eV either way. Silica's is 9.9 eV against a measured 8.9 (Afanas'ev and Stesmans, 2000)."], "against_photoemission": "This very pair wasn't compared. In the check's Y₂O₃ on Si, the insulator's conduction edge over the channel's valence edge is 0.13 eV below the median of 2 series of measurements (whose values span 0.4 eV), and the barrier for holes is 0.14 eV below the median of 2 series of measurements (whose values span 0.8 eV). This design may miss by another amount.", "this_stack": {"electron_barrier_ev": 2.301, "hole_barrier_ev": 2.013, "r2scan_gap_at_one_k_point_ev": 0.728}, "mean_of_all_stacks": {"electron_barrier_ev": 1.777, "hole_barrier_ev": 2.537, "percent_with_a_gap": 90.0}, "partly_crystallised": false, "strongest_bragg_peak_of_the_cations": 0.286, "mean_atom_of_the_channel_faces": {"bonds_to_insulator_anions": 1.938, "bonds_to_insulator_cations": 0.0, "bonds_along_the_face": 0.125, "share_with_under_four_bonds": 0.0}, "largest_force_left_ev_angstrom": 0.132, "quench_ps": 13.8, "structure_from_learned_potential": {"lattice_angstrom": [[10.88, 0.0, 0.0], [0.0, 10.88, 0.0], [0.0, 0.0, 31.786]], "sites_fractional": [["Si", 0.9946, 0.9801, 0.4301], ["Si", 0.2759, 0.2887, 0.427], ["Si", 0.0134, 0.5254, 0.4304], ["Si", 0.2317, 0.7206, 0.4278], ["Si", 0.5175, 0.0291, 0.4263], ["Si", 0.7276, 0.2336, 0.4332], ["Si", 0.4836, 0.4879, 0.4234], ["Si", 0.7827, 0.7768, 0.4291], ["Si", 0.1237, 0.3848, 0.3863], ["Si", 0.3745, 0.1352, 0.3851], ["Si", 0.1297, 0.872, 0.3862], ["Si", 0.3713, 0.6235, 0.382], ["Si", 0.6296, 0.374, 0.3857], ["Si", 0.8795, 0.1284, 0.3908], ["Si", 0.6282, 0.8784, 0.3868], ["Si", 0.8779, 0.6306, 0.3853], ["Si", 0.0005, 0.2514, 0.3448], ["Si", 0.2515, 0.0018, 0.3435], ["Si", 0.0033, 0.7523, 0.3419], ["Si", 0.2475, 0.4993, 0.3405], ["Si", 0.5029, 0.2534, 0.3417], ["Si", 0.7552, 0.005, 0.3441], ["Si", 0.5023, 0.7527, 0.343], ["Si", 0.7519, 0.5023, 0.3433], ["Si", 0.125, 0.125, 0.2995], ["Si", 0.375, 0.375, 0.2995], ["Si", 0.125, 0.625, 0.2995], ["Si", 0.375, 0.875, 0.2995], ["Si", 0.625, 0.125, 0.2995], ["Si", 0.875, 0.375, 0.2995], ["Si", 0.625, 0.625, 0.2995], ["Si", 0.875, 0.875, 0.2995], ["Si", 0.0, 0.0, 0.2567], ["Si", 0.25, 0.25, 0.2567], ["Si", 0.0, 0.5, 0.2567], ["Si", 0.25, 0.75, 0.2567], ["Si", 0.5, 0.0, 0.2567], ["Si", 0.75, 0.25, 0.2567], ["Si", 0.5, 0.5, 0.2567], ["Si", 0.75, 0.75, 0.2567], ["Si", 0.125, 0.375, 0.2139], ["Si", 0.375, 0.125, 0.2139], ["Si", 0.125, 0.875, 0.2139], ["Si", 0.375, 0.625, 0.2139], ["Si", 0.625, 0.375, 0.2139], ["Si", 0.875, 0.125, 0.2139], ["Si", 0.625, 0.875, 0.2139], ["Si", 0.875, 0.625, 0.2139], ["Si", 0.0, 0.25, 0.1711], ["Si", 0.25, 0.0, 0.1711], ["Si", 0.0, 0.75, 0.1711], ["Si", 0.25, 0.5, 0.1711], ["Si", 0.5, 0.25, 0.1711], ["Si", 0.75, 0.0, 0.1711], ["Si", 0.5, 0.75, 0.1711], ["Si", 0.75, 0.5, 0.1711], ["Si", 0.125, 0.125, 0.1284], ["Si", 0.375, 0.375, 0.1284], ["Si", 0.125, 0.625, 0.1284], ["Si", 0.375, 0.875, 0.1284], ["Si", 0.625, 0.125, 0.1284], ["Si", 0.875, 0.375, 0.1284], ["Si", 0.625, 0.625, 0.1284], ["Si", 0.875, 0.875, 0.1284], ["Si", 0.0008, 0.0036, 0.0851], ["Si", 0.2577, 0.2433, 0.0831], ["Si", 0.0117, 0.4948, 0.0848], ["Si", 0.2512, 0.7453, 0.0858], ["Si", 0.5048, 0.9974, 0.0853], ["Si", 0.7487, 0.251, 0.0847], ["Si", 0.5006, 0.4997, 0.0819], ["Si", 0.7527, 0.7453, 0.0847], ["Si", 0.1312, 0.3628, 0.0394], ["Si", 0.3935, 0.1243, 0.0391], ["Si", 0.1413, 0.8852, 0.0447], ["Si", 0.3644, 0.6189, 0.0393], ["Si", 0.634, 0.3779, 0.0376], ["Si", 0.864, 0.1174, 0.042], ["Si", 0.6183, 0.8632, 0.0419], ["Si", 0.8957, 0.6317, 0.0437], ["Si", 0.9768, 0.256, 0.9999], ["Si", 0.3039, 0.9603, 0.0008], ["Si", 0.9934, 0.7952, 0.002], ["Si", 0.247, 0.4861, 0.9903], ["Si", 0.5451, 0.2217, 0.9923], ["Si", 0.7393, 0.982, 0.9967], ["Si", 0.4538, 0.7803, 0.9992], ["Si", 0.7953, 0.4879, 0.001], ["Pr", 0.1568, 0.4451, 0.8175], ["Pr", 0.5148, 0.9875, 0.5773], ["O", 0.5634, 0.7859, 0.5372], ["O", 0.1532, 0.1657, 0.5437], ["O", 0.1912, 0.6211, 0.7689], ["O", 0.0996, 0.7966, 0.6888], ["O", 0.2953, 0.8161, 0.8831], ["O", 0.0521, 0.0348, 0.6148], ["O", 0.2668, 0.0026, 0.9545], ["O", 0.4184, 0.7335, 0.7978], ["Y", 0.3126, 0.1428, 0.8037], ["Y", 0.4003, 0.3314, 0.8918], ["O", 0.1905, 0.449, 0.5437], ["Y", 0.8378, 0.7977, 0.8237], ["O", 0.1213, 0.7046, 0.6098], ["O", 0.6049, 0.9767, 0.7053], ["Y", 0.5252, 0.5719, 0.8272], ["O", 0.0227, 0.1913, 0.9578], ["O", 0.5416, 0.5634, 0.4631], ["O", 0.8638, 0.7427, 0.8928], ["O", 0.3531, 0.8568, 0.7125], ["Pr", 0.2964, 0.8069, 0.6426], ["O", 0.8502, 0.9343, 0.6788], ["O", 0.2226, 0.9701, 0.8129], ["O", 0.4051, 0.1461, 0.5389], ["O", 0.453, 0.9681, 0.4673], ["O", 0.3747, 0.3468, 0.6031], ["Y", 0.7787, 0.0677, 0.7232], ["O", 0.3646, 0.5212, 0.8657], ["O", 0.0354, 0.0403, 0.8802], ["O", 0.3037, 0.7569, 0.4707], ["Y", 0.5102, 0.7692, 0.4753], ["O", 0.5906, 0.7286, 0.7208], ["O", 0.7584, 0.3486, 0.6116], ["O", 0.4663, 0.267, 0.6995], ["O", 0.7187, 0.9314, 0.9462], ["O", 0.6621, 0.5697, 0.8762], ["Pr", 0.9443, 0.2602, 0.6379], ["O", 0.5474, 0.4938, 0.7609], ["O", 0.2165, 0.2749, 0.8673], ["Y", 0.4203, 0.0554, 0.7034], ["Y", 0.5375, 0.637, 0.5882], ["O", 0.6235, 0.1261, 0.441], ["O", 0.2438, 0.1247, 0.7331], ["O", 0.9511, 0.4713, 0.4728], ["O", 0.7383, 0.2195, 0.7838], ["Y", 0.2368, 0.1445, 0.6059], ["O", 0.2222, 0.2464, 0.4719], ["O", 0.8831, 0.882, 0.443], ["Y", 0.2472, 0.0044, 0.8879], ["O", 0.8811, 0.896, 0.9951], ["O", 0.5582, 0.353, 0.841], ["O", 0.73, 0.7209, 0.4732], ["Y", 0.779, 0.7928, 0.5451], ["O", 0.78, 0.5701, 0.9588], ["O", 0.5926, 0.1624, 0.6045], ["Y", 0.0223, 0.2472, 0.8913], ["O", 0.4177, 0.1164, 0.87], ["Y", 0.7207, 0.5881, 0.7444], ["Y", 0.55, 0.291, 0.773], ["Pr", 0.1727, 0.7187, 0.5415], ["O", 0.1666, 0.2812, 0.6486], ["O", 0.8558, 0.6204, 0.693], ["Pr", 0.1032, 0.95, 0.744], ["O", 0.3858, 0.3859, 0.4432], ["O", 0.7978, 0.7587, 0.6136], ["O", 0.8264, 0.2534, 0.6965], ["Y", 0.7176, 0.4961, 0.4967], ["O", 0.0673, 0.0212, 0.4721], ["O", 0.0821, 0.4064, 0.7384], ["Y", 0.3861, 0.3434, 0.5359], ["Y", 0.2112, 0.7641, 0.8211], ["O", 0.9171, 0.2497, 0.5528], ["O", 0.0366, 0.7824, 0.9533], ["O", 0.0181, 0.8176, 0.796], ["O", 0.6423, 0.107, 0.9843], ["O", 0.482, 0.0867, 0.7736], ["Y", 0.5571, 0.3321, 0.6401], ["Y", 0.6798, 0.8188, 0.669], ["O", 0.487, 0.7286, 0.9514], ["Y", 0.0637, 0.33, 0.5147], ["Pr", 0.9736, 0.0358, 0.5449], ["Y", 0.2709, 0.0468, 0.5015], ["O", 0.9585, 0.098, 0.7562], ["O", 0.1207, 0.6271, 0.4445], ["Y", 0.0647, 0.5957, 0.7084], ["O", 0.8294, 0.4754, 0.788], ["O", 0.6781, 0.7072, 0.7993], ["Y", 0.2528, 0.321, 0.7129], ["O", 0.8879, 0.3752, 0.9874], ["O", 0.9764, 0.8228, 0.5471], ["Y", 0.9149, 0.3117, 0.7571], ["O", 0.1512, 0.5694, 0.9628], ["O", 0.521, 0.8091, 0.6245], ["O", 0.9437, 0.4337, 0.8869], ["O", 0.3433, 0.6311, 0.587], ["Y", 0.8673, 0.095, 0.8216], ["O", 0.746, 0.5896, 0.5541], ["O", 0.0015, 0.4698, 0.6346], ["O", 0.6091, 0.5359, 0.6418], ["Y", 0.7136, 0.2334, 0.5552], ["Y", 0.299, 0.6421, 0.9142], ["Y", 0.8133, 0.5463, 0.625], ["Y", 0.5673, 0.8735, 0.7705], ["Y", 0.9159, 0.9262, 0.9189], ["O", 0.323, 0.3383, 0.7804], ["Y", 0.6807, 0.7022, 0.9236], ["O", 0.7571, 0.2938, 0.4782], ["O", 0.7958, 0.2081, 0.879], ["O", 0.9869, 0.2737, 0.8211], ["Y", 0.9907, 0.5993, 0.9178], ["Y", 0.9783, 0.8467, 0.6351], ["O", 0.7798, 0.9584, 0.8648], ["Pr", 0.3879, 0.64, 0.7322], ["O", 0.3595, 0.0177, 0.636], ["O", 0.133, 0.6226, 0.8688], ["O", 0.5806, 0.3929, 0.5351], ["O", 0.7574, 0.946, 0.7807], ["Pr", 0.6263, 0.0945, 0.8991], ["O", 0.2522, 0.5361, 0.6821], ["O", 0.34, 0.4394, 0.9539], ["O", 0.5195, 0.255, 0.9435], ["Y", 0.7738, 0.3967, 0.8507], ["O", 0.2703, 0.9104, 0.5511], ["O", 0.7501, 0.0084, 0.5491], ["Y", 0.2056, 0.4828, 0.6162]]}, "structure_after_r2scan": {"lattice_angstrom": [[10.88, 0.0, 0.0], [0.0, 10.88, 0.0], [0.0, 0.0, 31.786]], "sites_fractional": [["Si", 0.9872, 0.9739, 0.4283], ["Si", 0.2735, 0.2814, 0.4276], ["Si", 0.012, 0.5258, 0.4322], ["Si", 0.2258, 0.7243, 0.4289], ["Si", 0.5174, 0.0283, 0.4282], ["Si", 0.7314, 0.2275, 0.4321], ["Si", 0.4775, 0.4846, 0.4254], ["Si", 0.7741, 0.7746, 0.429], ["Si", 0.1215, 0.3824, 0.3879], ["Si", 0.3751, 0.1322, 0.3855], ["Si", 0.1262, 0.8702, 0.3852], ["Si", 0.3686, 0.6236, 0.3838], ["Si", 0.6275, 0.3731, 0.3873], ["Si", 0.877, 0.1243, 0.3887], ["Si", 0.6243, 0.8785, 0.3869], ["Si", 0.8752, 0.6286, 0.3865], ["Si", 0.0, 0.2508, 0.3444], ["Si", 0.2511, 0.0006, 0.3434], ["Si", 0.0003, 0.749, 0.3418], ["Si", 0.2457, 0.4981, 0.3415], ["Si", 0.5022, 0.2524, 0.3421], ["Si", 0.7522, 0.0021, 0.3432], ["Si", 0.4999, 0.7512, 0.3433], ["Si", 0.7504, 0.5005, 0.3437], ["Si", 0.125, 0.125, 0.2995], ["Si", 0.375, 0.375, 0.2995], ["Si", 0.125, 0.625, 0.2995], ["Si", 0.375, 0.875, 0.2995], ["Si", 0.625, 0.125, 0.2995], ["Si", 0.875, 0.375, 0.2995], ["Si", 0.625, 0.625, 0.2995], ["Si", 0.875, 0.875, 0.2995], ["Si", 0.0, 0.0, 0.2567], ["Si", 0.25, 0.25, 0.2567], ["Si", 0.0, 0.5, 0.2567], ["Si", 0.25, 0.75, 0.2567], ["Si", 0.5, 0.0, 0.2567], ["Si", 0.75, 0.25, 0.2567], ["Si", 0.5, 0.5, 0.2567], ["Si", 0.75, 0.75, 0.2567], ["Si", 0.125, 0.375, 0.2139], ["Si", 0.375, 0.125, 0.2139], ["Si", 0.125, 0.875, 0.2139], ["Si", 0.375, 0.625, 0.2139], ["Si", 0.625, 0.375, 0.2139], ["Si", 0.875, 0.125, 0.2139], ["Si", 0.625, 0.875, 0.2139], ["Si", 0.875, 0.625, 0.2139], ["Si", 0.0, 0.25, 0.1711], ["Si", 0.25, 0.0, 0.1711], ["Si", 0.0, 0.75, 0.1711], ["Si", 0.25, 0.5, 0.1711], ["Si", 0.5, 0.25, 0.1711], ["Si", 0.75, 0.0, 0.1711], ["Si", 0.5, 0.75, 0.1711], ["Si", 0.75, 0.5, 0.1711], ["Si", 0.125, 0.125, 0.1284], ["Si", 0.375, 0.375, 0.1284], ["Si", 0.125, 0.625, 0.1284], ["Si", 0.375, 0.875, 0.1284], ["Si", 0.625, 0.125, 0.1284], ["Si", 0.875, 0.375, 0.1284], ["Si", 0.625, 0.625, 0.1284], ["Si", 0.875, 0.875, 0.1284], ["Si", 0.0053, 0.9999, 0.0861], ["Si", 0.2585, 0.2427, 0.0825], ["Si", 0.006, 0.5011, 0.0849], ["Si", 0.2462, 0.7463, 0.0847], ["Si", 0.5022, 0.9966, 0.0855], ["Si", 0.7432, 0.2571, 0.0856], ["Si", 0.4974, 0.4989, 0.0815], ["Si", 0.7462, 0.7478, 0.0856], ["Si", 0.1268, 0.367, 0.0417], ["Si", 0.3909, 0.1165, 0.0379], ["Si", 0.1325, 0.8826, 0.0417], ["Si", 0.3553, 0.6133, 0.0388], ["Si", 0.6277, 0.3762, 0.0363], ["Si", 0.8916, 0.1465, 0.0499], ["Si", 0.6007, 0.8502, 0.0424], ["Si", 0.8831, 0.6366, 0.0443], ["Si", 0.9783, 0.2699, 0.9987], ["Si", 0.2973, 0.9555, 0.9988], ["Si", 0.9642, 0.8065, 0.0036], ["Si", 0.2369, 0.4841, 0.99], ["Si", 0.555, 0.2037, 0.9944], ["Si", 0.7086, 0.9578, 0.9925], ["Si", 0.4384, 0.7721, 0.9976], ["Si", 0.7855, 0.492, 0.0019], ["Pr", 0.1436, 0.4252, 0.8135], ["Pr", 0.5004, 0.9713, 0.5804], ["O", 0.5446, 0.775, 0.5392], ["O", 0.1288, 0.1434, 0.5397], ["O", 0.1741, 0.6042, 0.7681], ["O", 0.0855, 0.7837, 0.6866], ["O", 0.2643, 0.8014, 0.8837], ["O", 0.0233, 0.0233, 0.6128], ["O", 0.2588, 0.9999, 0.9529], ["O", 0.4017, 0.7139, 0.8003], ["Y", 0.2944, 0.1252, 0.8011], ["Y", 0.3808, 0.3104, 0.8927], ["O", 0.1851, 0.4211, 0.544], ["Y", 0.8186, 0.7805, 0.8193], ["O", 0.0956, 0.6792, 0.61], ["O", 0.5883, 0.956, 0.7037], ["Y", 0.5078, 0.5504, 0.8249], ["O", 0.0241, 0.2048, 0.9572], ["O", 0.5301, 0.5574, 0.4665], ["O", 0.8432, 0.7291, 0.8887], ["O", 0.3359, 0.8385, 0.7148], ["Pr", 0.2765, 0.7857, 0.642], ["O", 0.8334, 0.909, 0.6782], ["O", 0.2041, 0.9537, 0.8118], ["O", 0.3729, 0.1293, 0.5474], ["O", 0.4527, 0.9688, 0.4698], ["O", 0.4148, 0.4035, 0.5976], ["Y", 0.7647, 0.0461, 0.7199], ["O", 0.3511, 0.4955, 0.8647], ["O", 0.013, 0.0289, 0.8797], ["O", 0.29, 0.7716, 0.4724], ["Y", 0.5005, 0.7642, 0.4769], ["O", 0.5706, 0.7094, 0.7208], ["O", 0.7474, 0.3387, 0.6109], ["O", 0.4535, 0.2491, 0.6989], ["O", 0.6859, 0.9213, 0.9432], ["O", 0.6417, 0.5449, 0.875], ["Pr", 0.9384, 0.2481, 0.6341], ["O", 0.5269, 0.4722, 0.7602], ["O", 0.1984, 0.2602, 0.8668], ["Y", 0.4052, 0.0356, 0.7015], ["Y", 0.5121, 0.6096, 0.5903], ["O", 0.6245, 0.1245, 0.4433], ["O", 0.2283, 0.1079, 0.7306], ["O", 0.9515, 0.4734, 0.4751], ["O", 0.7248, 0.1989, 0.7815], ["Y", 0.2102, 0.1032, 0.6008], ["O", 0.224, 0.2316, 0.4724], ["O", 0.8766, 0.878, 0.443], ["Y", 0.2242, 0.9916, 0.8865], ["O", 0.8601, 0.9285, 0.9987], ["O", 0.5452, 0.3147, 0.8425], ["O", 0.7172, 0.7207, 0.4729], ["Y", 0.7576, 0.7752, 0.5457], ["O", 0.7621, 0.5714, 0.9596], ["O", 0.5766, 0.1538, 0.605], ["Y", 0.0026, 0.2383, 0.8892], ["O", 0.3942, 0.1006, 0.868], ["Y", 0.6996, 0.5664, 0.7409], ["Y", 0.5351, 0.2682, 0.7711], ["Pr", 0.1535, 0.7134, 0.5407], ["O", 0.1763, 0.2669, 0.6402], ["O", 0.8424, 0.6054, 0.6926], ["Pr", 0.0911, 0.9311, 0.742], ["O", 0.379, 0.3821, 0.4441], ["O", 0.7824, 0.7409, 0.6129], ["O", 0.8161, 0.2313, 0.6928], ["Y", 0.7086, 0.4776, 0.4954], ["O", 0.0568, 0.013, 0.4712], ["O", 0.0706, 0.3874, 0.7351], ["Y", 0.3828, 0.3265, 0.5357], ["Y", 0.1914, 0.7475, 0.8199], ["O", 0.9063, 0.2351, 0.5552], ["O", 0.9883, 0.7795, 0.9545], ["O", 0.0013, 0.8063, 0.7952], ["O", 0.678, 0.1062, 0.9971], ["O", 0.4654, 0.0675, 0.7729], ["Y", 0.5566, 0.3248, 0.6416], ["Y", 0.6625, 0.7929, 0.6683], ["O", 0.4716, 0.7184, 0.95], ["Y", 0.0516, 0.3116, 0.5132], ["Pr", 0.9531, 0.0187, 0.5411], ["Y", 0.2564, 0.0307, 0.5004], ["O", 0.9452, 0.081, 0.754], ["O", 0.1182, 0.6287, 0.4466], ["Y", 0.0488, 0.5765, 0.7029], ["O", 0.8068, 0.4541, 0.7844], ["O", 0.6601, 0.6843, 0.7976], ["Y", 0.2427, 0.3022, 0.7092], ["O", 0.886, 0.3857, 0.988], ["O", 0.9561, 0.8072, 0.5479], ["Y", 0.9005, 0.2941, 0.7531], ["O", 0.1422, 0.5691, 0.9621], ["O", 0.5016, 0.7869, 0.6256], ["O", 0.919, 0.4234, 0.8877], ["O", 0.317, 0.638, 0.5847], ["Y", 0.8582, 0.0772, 0.8178], ["O", 0.7206, 0.5706, 0.5537], ["O", 0.9943, 0.4551, 0.6388], ["O", 0.6087, 0.5314, 0.6464], ["Y", 0.7031, 0.2145, 0.5558], ["Y", 0.2841, 0.6242, 0.911], ["Y", 0.804, 0.5335, 0.6243], ["Y", 0.5484, 0.8542, 0.7687], ["Y", 0.8849, 0.9168, 0.9138], ["O", 0.3072, 0.3199, 0.7782], ["Y", 0.6594, 0.6844, 0.9188], ["O", 0.7813, 0.2831, 0.4759], ["O", 0.7882, 0.1929, 0.876], ["O", 0.9725, 0.2646, 0.8184], ["Y", 0.9736, 0.5901, 0.9162], ["Y", 0.9599, 0.8308, 0.6327], ["O", 0.7545, 0.9434, 0.8608], ["Pr", 0.3678, 0.6247, 0.7327], ["O", 0.3416, 0.994, 0.6357], ["O", 0.1177, 0.601, 0.8674], ["O", 0.5789, 0.3517, 0.5243], ["O", 0.7403, 0.9267, 0.778], ["Pr", 0.6054, 0.0902, 0.8863], ["O", 0.2449, 0.529, 0.6794], ["O", 0.3265, 0.4253, 0.9544], ["O", 0.525, 0.2154, 0.9445], ["Y", 0.7593, 0.3795, 0.8477], ["O", 0.2344, 0.9056, 0.5544], ["O", 0.7312, 0.9939, 0.5501], ["Y", 0.1966, 0.4753, 0.6131]]}, "definitions": "The barrier for holes is the channel's valence edge less the insulator's, and that for electrons is the insulator's conduction edge less the channel's. By our own rule, the glass's valence edge passes over one filled level for every 20 anions, which in oxides usually puts it 0.2 to 0.7 eV under the highest, and with nitrogen can put it further. Its conduction edge passes over up to as many empty levels that are spread over fewer than ten atoms.", "run_times": ["r²SCAN and HSE06 on the channel's crystal in our DFT code (8 atoms): 26 s on 16 vCPUs (Intel Xeon).", "melt, quench and vibrations of the glass with PET-MAD, 6 runs (100 atoms): 2,038 to 2,684 s each on 4 vCPUs (AMD EPYC).", "r²SCAN relaxation of the glass in our DFT code, 6 runs (100 atoms): 202 to 702 s each on 16 vCPUs (AMD EPYC).", "levels of the glass in our DFT code, once with HSE06 and twice with dielectric-dependent PBE0, 6 runs (100 atoms): 234 to 413 s each on 16 vCPUs (AMD EPYC, Intel Xeon).", "melt and quench of the insulator on the channel with PET-MAD, 10 runs (214 atoms): 540 to 1,103 s each on 16 vCPUs (AMD EPYC, Intel Xeon).", "r²SCAN relaxation of the stack in our DFT code, 10 runs (214 atoms): 130 to 436 s each on 16 vCPUs (AMD EPYC, Intel Xeon)."]}